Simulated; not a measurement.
{"formula": "AgCdVO4", "space_group": "Pnma", "property": "refractive index and optical absorption", "method": {"name": "r²SCAN by independent particles, moved to HSE06's gap, without excitons, local fields, phonons or spin–orbit coupling", "program": "dft", "known_error": "In our tests on 54 crystals with direct gaps over 1.2 eV, it missed the refractive index measured below the gap by 3% on average, while Abbe numbers were about a quarter too high, and absorption near the edge was often only half the measured."}, "notes": ["The onsets share the error of HSE06's gap. In our tests on 25 oxides of early transition metals to which it gave 2 to 4 eV, HSE06 missed the measured gap, mostly an edge of absorption, by 0.4 eV on average, and was usually too wide.", "The remaining notes are on the crystal's structure and ground state.", "r²SCAN puts Cu's and Ag's filled d levels too high, so such a compound's gap is typically 0.8 to 1.5 eV too narrow, and can close."], "structure": {"cell": {"a": 9.849, "b": 6.988, "c": 5.445}, "sites": [["Ag", "4c", 0.1496, 0.25, 0.4962], ["Cd", "4a", 0, 0, 0], ["V", "4c", 0.3217, 0.25, 0.0106], ["O", "4c", 0.1442, 0.25, 0.0556], ["O", "4c", 0.3744, 0.25, 0.706], ["O", "8d", 0.117, 0.5536, 0.6545]], "relaxed_in": "r²SCAN", "starting_structure": "a measured one from the Crystallography Open Database"}, "values": {"refractive_index_at_long_wavelengths": 2.14, "electronic_permittivity": 4.58, "refractive_index_at_589_nm": 2.22, "refractive_index_at_589_nm_by_polarisation": {"along a": 2.15, "along b": 2.29, "along c": 2.21}, "birefringence_at_long_wavelengths": 0.111, "birefringence_at_589_nm": 0.135, "abbe_number": 20, "onset_of_direct_absorption_at_1_per_μm_eV": 3.92, "onset_above_band_gap_eV": 0.39, "onset_of_direct_absorption_at_10_per_μm_eV": 4.04, "direct_absorption_at_589_nm_per_μm": 0, "efficiency_of_an_ideal_solar_cell_0.5_μm_thick_by_direct_absorption_percent": 0.1}, "ground_state": {"method": "r²SCAN", "program": "dft", "energy_above_hull_meV_per_atom": 0, "magnetic_order": "none"}, "notes_on_the_results": {"notes": ["Every transition is moved up by 1.14 eV, which makes the least direct gap 3.63 eV, as in HSE06. The band gap in HSE06 is 3.53 eV, and without phonons nothing is absorbed between the two.", "The transition across r²SCAN's least direct gap, at Γ, is forbidden or nearly so: its Kane energy 2|p|²/m is under 0.01 eV. The first transition at that point whose mean Kane energy is 1 eV or more lies 2.87 eV higher.", "The polarisations' onsets lie close together: their spread, from where one reaches 1 per μm to where all do, is 0.05 eV.", "Up to 11 eV, the mean ε₂, smoothed by 0.1 eV, has peaks of 3.3 at 4.4 eV, 3.5 at 5.1 eV, 6.2 at 6.7 eV and 6.0 at 8.0 eV."]}, "run_times": {"this_property": ["HSE06 single point (28 atoms, 32 k-points): 27 s on 16 vCPUs (AMD EPYC).", "r²SCAN single point with independent-particle optics, 2 runs (28 atoms, 48 k-points): 35 s (1 k-point for the optics, 60 empty bands) and 11 min (102 empty bands, k·p interpolation between the k-points) on 4 vCPUs (AMD EPYC).", "Together these used 54 vCPU-minutes."]}}